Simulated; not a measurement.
{"formula": "C18H15Cl2N3O2", "space_group": "P-1", "property": "refractive index and optical absorption", "method": {"name": "r²SCAN+rVV10 by independent particles, moved to HSE06's gap, without excitons, local fields, phonons or spin–orbit coupling", "program": "dft", "known_error": "In our tests on three crystals of molecules or rare-gas atoms the refractive index was 6 to 9% too high, partly because their relaxed cells are denser than the measured ones."}, "notes": ["Local fields, which are strong in a molecule or a molecular ion, would lower the index most along its bonds, and can halve the birefringence, though they hardly changed a carbonate's.", "The onsets rest on HSE06's gap, which is too narrow in such crystals, and leave out excitons, which lower a real edge and so take back much of that error, or reverse it. In our two tests, that gap lay 0.3 and 0.4 eV above the measured edge of absorption.", "Coordinates of k are in the reciprocal axes of the conventional cell.", "The remaining notes are on the crystal's structure and ground state.", "In a crystal of molecules, the gap in r²SCAN+rVV10 was typically 35 to 45% narrower than by G₀W₀ in our tests."], "values": {"refractive_index_at_long_wavelengths": 1.78, "electronic_permittivity": 3.17, "refractive_index_at_589_nm": 1.83, "refractive_index_at_589_nm_by_polarisation": {"at 57° from b": 1.76, "at 46° from c": 1.82, "at 35° from b": 1.91}, "birefringence_at_long_wavelengths": 0.138, "birefringence_at_589_nm": 0.148, "abbe_number": 20, "onset_of_direct_absorption_at_1_per_μm_eV": 4.15, "onset_above_band_gap_eV": 0.04, "onset_of_direct_absorption_at_10_per_μm_eV": 4.17, "direct_absorption_at_589_nm_per_μm": 0, "efficiency_of_an_ideal_solar_cell_0.5_μm_thick_by_direct_absorption_percent": 0.0}, "structure": {"cell": {"a": 7.718, "b": 8.976, "c": 13.202, "alpha": 74.24, "beta": 78.9, "gamma": 73.05}, "sites": [["C", "2i", -0.0037, 0.0189, 0.3443], ["C", "2i", 0.0279, 0.2973, 0.8404], ["C", "2i", 0.0338, 0.1421, 0.374], ["C", "2i", 0.0714, 0.2351, 0.0299], ["C", "2i", 0.0699, 0.7363, 0.3248], ["C", "2i", 0.0842, 0.7414, 0.213], ["C", "2i", 0.1158, 0.8667, 0.355], ["C", "2i", 0.1957, 0.1133, 0.4155], ["C", "2i", 0.2077, 0.3325, 0.8013], ["C", "2i", 0.2261, 0.7964, 0.1359], ["C", "2i", 0.2776, 0.8433, 0.3963], ["C", "2i", 0.3191, 0.9643, 0.426], ["C", "2i", 0.3322, 0.7448, 0.9556], ["C", "2i", 0.3548, 0.6089, 0.9177], ["C", "2i", 0.3829, 0.3316, 0.2013], ["C", "2i", 0.4076, 0.195, 0.1639], ["C", "2i", 0.4499, 0.8445, 0.9141], ["C", "2i", 0.4961, 0.5719, 0.8388], ["H", "2i", -0.0169, 0.2371, 0.1047], ["H", "2i", 0.0261, 0.5684, 0.5476], ["H", "2i", 0.0643, 0.7425, 0.6347], ["H", "2i", 0.1611, 0.1149, 0.0333], ["H", "2i", 0.1534, 0.3199, 0.0178], ["H", "2i", 0.1966, 0.4604, 0.7887], ["H", "2i", 0.226, 0.2079, 0.4401], ["H", "2i", 0.2586, 0.3005, 0.7255], ["H", "2i", 0.2648, 0.5306, 0.9523], ["H", "2i", 0.3086, 0.2665, 0.856], ["H", "2i", 0.2709, 0.3631, 0.2614], ["H", "2i", 0.318, 0.1157, 0.196], ["H", "2i", 0.4468, 0.9403, 0.457], ["H", "2i", 0.431, 0.9516, 0.9419], ["H", "2i", 0.5132, 0.4659, 0.8098], ["O", "2i", 0.0075, 0.5, 0.6196], ["O", "2i", 0.3565, 0.8415, 0.1454], ["N", "2i", 0.026, 0.629, 0.4049], ["N", "2i", 0.0419, 0.7164, 0.0558], ["N", "2i", 0.1913, 0.7821, 0.0378], ["Cl", "2i", 0.2098, 0.9462, 0.703], ["Cl", "2i", 0.4317, 0.6576, 0.4129]], "relaxed_in": "r²SCAN+rVV10", "starting_structure": "a measured one from the Crystallography Open Database"}, "ground_state": {"method": "r²SCAN+rVV10", "program": "dft", "energy_above_hull_meV_per_atom": 342, "magnetic_order": "none"}, "notes_on_the_results": {"notes": ["Every transition is moved up by 0.87 eV, which makes the least direct gap 4.15 eV, as in HSE06. The band gap in HSE06 is 4.11 eV, and without phonons nothing is absorbed between the two.", "The transition across r²SCAN+rVV10's least direct gap, at a point near k = (0.29, 0.17, 0.51), is weak: its Kane energy 2|p|²/m is 0.36 eV, as a mean over polarisations. The first transition at that point whose mean Kane energy is 1 eV or more lies 1.16 eV higher. But absorption is strong just above that gap, so the transition across the least direct gap doesn't describe the edge.", "Some polarisation reaches 1 per μm at 4.15 eV, and at 4.50 eV all of them do, a spread of 0.35 eV. The first polarisation lies nearly perpendicular to the ab plane and the last at 33° from a, 79° apart.", "Up to 11 eV, the mean ε₂, smoothed by 0.1 eV, has peaks of 1.7 at 4.3 eV and 4.6 at 5.7 eV.", "The remaining notes are on the crystal's structure and ground state.", "Its volume ends 5% smaller than in the measured structure from which it began. The calculation leaves out thermal and zero-point expansion."]}, "run_times": {"this_property": ["HSE06 single point with band energies (80 atoms, 8 k-points, bands at 6 k-points): 62 s on 32 vCPUs (Intel Xeon).", "r²SCAN+rVV10 single point with independent-particle optics (80 atoms, 24 k-points, 12-point k-mesh for the optics, 326 bands, k·p interpolation between the k-points): 88 s on 16 vCPUs (Intel Xeon).", "r²SCAN+rVV10 single point with independent-particle optics (80 atoms, 24 k-points, 1 k-point for the optics, 113 empty bands): 55 s on 16 vCPUs (Intel Xeon).", "Together these used 71 vCPU-minutes."]}}